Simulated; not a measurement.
{"fragment": "BHN(C(CH3)(NCH3))(CH3)", "formula": "BC4H10N2", "face": "Ru(0001)", "about": "Part of a network of reactions for the thermal atomic layer deposition of Ru on itself. The slab was cut from the crystal at rev-vdW-DF2's lattice (a = 2.711, c = 4.276 Å), and is 6.4 Å thick, with its lowest 50% of atoms held. In rev-vdW-DF2's tests of this slab with Cl, CO and an adatom, a finer k-mesh than the energies' moved an energy of adsorption by up to 0.01 eV (0.5%), a wider cell (where the site was the same) by 0.01 eV (0.6%), and more held layers by 0.07 eV (3.3%), where the percentages are of those energies' mean size.", "method": "Plane-wave PAW DFT. rev-vdW-DF2 made the structures and vibrations, from starts that learned potentials proposed, and r²SCAN+rVV10, optB88-vdW and RPBE are single points on those structures. optB88-vdW is close kin to rev-vdW-DF2, so their agreement shows little, and RPBE has no dispersion, so it binds large fragments too weakly. A star marks what is adsorbed. Each fragment is alone in its cell on a clean face, where a film that grows is crowded and rough. Energies are electronic, with no zero-point energy unless they say so. The slab is Ru64, with its lowest 32 atoms held, in a cell of 1.02 nm² by 25 Å, with a dipole correction. Its k-mesh is 2×2 shifted for structures and 3×3 shifted for energies, which are extrapolated from a Gaussian smearing of 0.2 eV. Each energy had a search for lower electronic states. rev-vdW-DF2's also tested for a magnet, and the other methods have spin only where it found one. Free molecules and solids were relaxed in rev-vdW-DF2 too, in cells and meshes of their own, and each method has one cutoff for them and the slab. Atoms count as bonded within 1.22 times the sum of their covalent radii plus 0.1 Å, and hollows of different stacking aren't told apart. Wavenumbers are with the slab held still, so by the reduced mass the stretch of a bond to one of its atoms is too low, by up to about half where that atom is much the lighter.", "search": "The learned potential PET-MAD relaxed 112 starts, which were made by docking it at random sites. It then tried 96 changes to the lowest. Another learned potential relaxed 144 more starts. DFT relaxed 4 of the proposed structures.", "known_errors": ["Against 9 binding energies of H, O and small molecules on Ru, Rh and Ir, derived from measurements, the mean absolute error was 0.33 eV (29% of the mean size) in rev-vdW-DF2, 0.49 (43%) in r²SCAN+rVV10, 0.33 (29%) in optB88-vdW and 0.29 (25%) in RPBE. In rev-vdW-DF2, all of them were too strong. RPBE's error is mostly that of NH₃ and two alkanes, which it binds too weakly or not at all. In rev-vdW-DF2, 7 differences between them of over 0.2 eV (0.61 on average) were 25% off, and 100% had the right sign. So rev-vdW-DF2 missed our pass mark (0.2 eV and 25%, with differences under 50% off and 85% right in sign). Trends between faces are barely tested. No measured case had a halogen, a precursor or a large ligand, or was on Mo or a compound.", "A random 75 early fragments were searched again, about three times as hard and from another seed. In rev-vdW-DF2 that found a state over 0.1 eV lower (3% of a mean formation energy) in 6 of them, by at most 0.8 eV. The larger ones among them had had about 50 to 65 starts on PET-MAD, where later ones have 112."], "first_starts_that_became_something_else_on_PET-MAD": {"BN(C(CH3)(NCH3))(CH3)* + H*": 10, "BH2N(C(CH2)(NCH3))(CH3)*": 1, "BN(C(CH3)(NHCH3))(CH3)*": 1, "BH2N(C(CH3)(NCH2))(CH3)*": 1}, "formation_energy_eV": {"reaction": "BH3(g) + 2 NH3(g) + 4 CH4(g) → BHN(C(CH3)(NCH3))(CH3)* + 7.5 H2(g)", "rev-vdW-DF2": 0.11, "r²SCAN+rVV10": 0.38, "optB88-vdW": 0.28, "RPBE": 3.06, "range": "2.95 eV, 308% of their mean size (0.27 eV without RPBE)", "signs": "agree"}, "in_rev-vdW-DF2": {"bonded": "B to 3 Ru; H to 1 Ru; N to 1 Ru; C to 1 Ru; N to 2 Ru", "bonds_to_the_slab_Å": {"B1–Ru(s)": [2.11, 2.12, 2.2], "H2–Ru(s)": [1.83], "N3–Ru(s)": [2.33], "C8–Ru(s)": [2.14], "N13–Ru(s)": [2.09, 2.15]}, "own_bonds_Å": {"B1–H2": 1.32, "B1–N3": 1.47, "N3–C4": 1.47, "N3–C8": 1.51, "C8–C9": 1.52, "C8–N13": 1.47, "N13–C14": 1.47}, "bader_charge_e": -0.49, "bader_charges_e": {"B1": 0.99, "N3": -1.32, "C4": 0.32, "C8": 0.42, "C9": 0.02, "N13": -0.95, "C14": 0.3}, "work_function_eV": {"clean": 5.3, "with_it": 4.09}, "d_band_centre_of_the_bonded_atoms_when_clean_eV": -1.46, "largest_move_of_a_slab_atom_Å": 0.12, "wavenumbers_cm-1": "112 121 138 166 217 224 247 268 297 307 318 329 350 446 507 516 539 574 647 697 801 929 994 1018 1060 1076 1079 1088 1105 1140 1185 1252 1343 1376 1396 1400 1416 1416 1429 1437 1445 1776 2886 2902 2926 2957 2971 2990 3001 3024 3031", "poses_and_their_eV_above_it_on_the_structures_mesh": [["B to 3 Ru; H to 1 Ru; N to 1 Ru; C to 1 Ru; N to 2 Ru", 0.0], ["B to 3 Ru; H to 1 Ru; N to 1 Ru; C to 1 Ru; N to 2 Ru", 0.06], ["B to 3 Ru; H to 1 Ru; N to 1 Ru (×2)", 0.31], ["B to 3 Ru; H to 1 Ru; C to 1 Ru; N to 2 Ru", 0.36]], "structure_Å": "B1 0.00 0.00 1.42; H2 -0.12 1.24 1.87; N3 -0.54 -1.15 2.16; C4 -1.48 -1.03 3.29; H5 -0.94 -1.05 4.25; H6 -2.01 -0.08 3.19; H7 -2.22 -1.84 3.26; C8 0.28 -2.40 1.99; C9 0.10 -3.41 3.10; H10 -0.92 -3.80 3.14; H11 0.36 -3.00 4.09; H12 0.77 -4.27 2.91; N13 1.67 -2.01 1.71; C14 2.46 -1.59 2.88; H15 1.92 -0.81 3.45; H16 3.42 -1.17 2.53; H17 2.68 -2.45 3.53; Ru(s) -1.49 -0.85 0.05; Ru(s) 1.38 -0.80 0.04; Ru(s) -0.10 1.62 0.08; Ru(s) -0.14 -3.14 0.02; Ru(s) 2.56 -3.12 0.10"}, "run_times": ["a search for a fragment's poses with the learned potential PET-MAD (81 atoms): 488 s on 16 vCPUs (AMD EPYC).", "relaxations with a learned potential, and not DFT (81 atoms): 21 s on one shared H100.", "rev-vdW-DF2 relaxation of a slab, 5 runs (64 to 81 atoms): 29 to 185 s each on 16 vCPUs (AMD EPYC, Intel Xeon).", "rev-vdW-DF2 single point on a slab, with a search for lower electronic states, 3 runs (64 to 81 atoms): 18 to 319 s each on 16 vCPUs (AMD EPYC).", "r²SCAN+rVV10 single point on a slab, with a search for lower electronic states, 2 runs (64 to 81 atoms): 115 to 175 s each on 16 vCPUs (AMD EPYC).", "optB88-vdW single point on a slab, with a search for lower electronic states, 2 runs (64 to 81 atoms): 35 to 56 s each on 16 vCPUs (AMD EPYC).", "RPBE single point on a slab, with a search for lower electronic states, 2 runs (64 to 81 atoms): 31 to 50 s each on 16 vCPUs (AMD EPYC).", "rev-vdW-DF2 force constants of an adsorbate by finite differences in the DFT code, 3 runs (81 atoms): 465 to 654 s each on 16 vCPUs (AMD EPYC)."]}